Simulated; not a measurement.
{"formula": "CoB4O7", "space_group": "Cmcm", "property": "orbital make-up of the electronic states", "method": {"name": "r²SCAN+U (U = 2.3 eV on Co), with Löwdin's projections of the states", "program": "our DFT code", "known_error": "In our tests on eleven compounds of Cr to Ni, VASP's U, which acts on other orbitals than our DFT code's, gave the d states 1 to 9 points more of the valence edge, in one made the lowest empty state another band's, and moved the d states' centre up by up to 0.4 eV and the anion's p down by up to 0.6 in the five where those were compared, while another choice of orbitals often changes a share by 10 to 60% of itself."}, "notes": ["Our DFT code projects the states on free atoms' orbitals, made orthogonal by Löwdin's method, and our own script averages over energy, so counts and shares are approximate.", "A shell's centre is the mean energy of the middle 80% of its filled states, over all its element's atoms, and its marks are the means around their 10% and 90% points. Its count includes its share of the bonds, so a formally empty shell has one too.", "What a shell has below the lowest energy that is counted, as in the 2s bands of N, O and F, is left out, so its count can be short.", "Energies are from the valence-band top, and states are counted down to −12 eV. A shell may have gaps between its marks, so its centre is a mean and needn't be a level. Weight in a distant band can pull a mark far out, and the centre too.", "The U lowers the filled states of the shell that it acts on and raises the empty ones, so these figures depend on its size.", "The shares of the highest filled and the lowest empty state are means over any states that are degenerate with them. Those within 0.3 eV can differ, since a flatter band nearby can outweigh that state.", "The rest of the states lies in shells that aren't named, such as most elements' outer s, or in no orbital, as between the atoms. Most metals' empty p shells aren't projected on, so their neighbours' counts and shares take in part of that weight.", "The remaining notes are on the crystal's structure and ground state.", "A real form can lie above another if it is made at high pressure or temperature. DFT can also misrank two forms, as r²SCAN puts rutile above anatase, and hcp Co above bcc.", "In our tests on oxides, the gap in r²SCAN with a U missed measured ones by 0.5 eV on average, and was about as often too wide as too narrow.", "r²SCAN+U can choose the wrong magnetic order, or give one to a crystal that really has none."], "caution": "The crystal's structure or ground state is in some doubt; see the notes after the results.", "structure": {"cell": {"a": 10.859, "b": 6.474, "c": 5.174}, "sites": [["Co", "4c", 0, 0.2421, 0.25], ["B", "8e", 0.2966, 0, 0], ["B", "8g", 0.1172, 0.808, 0.25], ["O", "4c", 0, 0.9208, 0.25], ["O", "8g", 0.22, 0.9756, 0.25], ["O", "16h", 0.1287, 0.3172, 0.5225]], "relaxed_in": "r²SCAN+U (U = 2.3 eV on Co)", "starting_structure": "a calculated one from the Materials Project"}, "values": {"filled_shells": {"Co 3d": {"electrons_per_atom": 7.2, "centre_eV": -2.29, "lower_mark_eV": -5.1, "upper_mark_eV": -0.2}, "B 2p": {"electrons_per_atom": 1.1, "centre_eV": -6.55, "lower_mark_eV": -8.8, "upper_mark_eV": -3.4}, "O 2p": {"electrons_per_atom": 4.9, "centre_eV": -4.3, "lower_mark_eV": -8.6, "upper_mark_eV": -1.0}}, "shares_within_0.3_eV_of_the_valence_band_top_percent": {"Co 3d": 67, "O 2p": 30, "B 2p": 1, "the rest": 2}, "shares_within_0.3_eV_of_the_conduction_band_bottom_percent": {"Co 3d": 92, "O 2p": 4, "B 2p": 1, "the rest": 3}, "shares_of_the_highest_filled_state_percent": {"Co 3d": 57, "O 2p": 41, "B 2p": 1, "the rest": 1}, "shares_of_the_lowest_empty_state_percent": {"Co 3d": 95, "O 2p": 3, "B 2p": 1, "the rest": 2}}, "ground_state": {"method": "r²SCAN+U", "program": "our DFT code", "energy_above_hull_meV_per_atom": 24, "magnetic_order": "antiferromagnetic"}, "notes_on_the_results": {"notes": ["The remaining notes are on the crystal's structure and ground state.", "The crystal lies 24 meV per atom above another structure of this formula, one from the Materials Project in space group Pbca.", "The electrons with a U may settle in several states, and this is the lowest that a search found in this cell."]}, "run_times": {"this_property": ["Our DFT code, r²SCAN+U single point with density of states (48 atoms, 75 k-points, 600-point k-mesh for the density of states, spin-polarised): 4.1 min on 16 vCPUs (AMD EPYC)."]}}